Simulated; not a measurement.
{"formula": "VMnB4", "space_group": "P6/mmm", "property": "electric field gradients and quadrupole couplings", "method": {"name": "r²SCAN", "program": "dft", "known_error": "In our tests on 74 crystals, none a known magnet or with a U, 83 quadrupole couplings lay typically 10% from the measured ones, but small ones can be far off, and in four salts with nearly degenerate d orbitals Fe's Mössbauer splittings were mostly 1.6 to 3 times too large."}, "notes": ["The gradients are for atoms at rest. Vzz is the tensor's principal value of largest size. A coupling is the size of eQVzz/h, for the isotope's tabulated quadrupole moment Q (Stone, IAEA, INDC(NDS)-0833, 2021).", "The gradients are those of the magnetic state, whose order, uneven filling of the orbitals or slight distortion can give a site a gradient or an asymmetry that the structure's symmetry forbids. Where it makes a site's atoms differ, the largest is given. An NQR line leaves out the hyperfine field of that order, which would split it.", "The remaining notes are on the crystal's structure and ground state.", "r²SCAN can give a metal moments that are too large, or that the real one lacks, and can choose the wrong order."], "caution": "Some of these results are doubtful; see the notes after them.", "structure": {"cell": {"a": 2.983, "c": 6.044}, "sites": [["V", "1a", 0, 0, 0], ["Mn", "1b", 0, 0, 0.5], ["B", "4h", "1/3", "2/3", 0.2501]], "relaxed_in": "r²SCAN", "starting_structure": "a calculated one from the Open Quantum Materials Database"}, "values": {"sites": {"V": {"Vzz_1e21_V_per_m2": 1.4, "asymmetry": 0.0, "isotope": "51V", "quadrupole_coupling_size_MHz": 1.76, "highest_NQR_line_MHz": 0.377}, "Mn": {"Vzz_1e21_V_per_m2": 2.45, "asymmetry": 0.0, "isotope": "55Mn", "quadrupole_coupling_size_MHz": 19.6, "highest_NQR_line_MHz": 5.87}, "B": {"Vzz_1e21_V_per_m2": 0.66, "asymmetry": 0.0, "Vzz_axis": "along c", "isotope": "11B", "quadrupole_coupling_size_MHz": 0.651, "highest_NQR_line_MHz": 0.326}}}, "ground_state": {"method": "r²SCAN", "program": "dft", "energy_above_hull_meV_per_atom": 24, "magnetic_order": "ferrimagnetic"}, "notes_on_the_results": {"notes": ["By Löwdin's projections, B's p orbital along the axis of Vzz holds 0.90 electrons, and the two across it 0.90 each on average. These counts move charge from anions to cations, so they compare only between sites with like neighbours, and to about 0.03 electron. In our tests an imbalance of under 0.2 electron followed the gradient poorly.", "At V and Mn, a coarser mesh of k-points may change the gradient by up to a quarter, or by 0.04 × 10²¹ V/m² where it is small."]}, "run_times": {"this_property": ["r²SCAN single point with electric field gradients (6 atoms, 10,206 k-points, spin-polarised): 23 s on 16 vCPUs (AMD EPYC).", "r²SCAN single point with electric field gradients (6 atoms, 4,851 k-points, spin-polarised): 39 s on 4 vCPUs (AMD EPYC).", "r²SCAN single point (6 atoms, 2,312 k-points, spin-polarised): 24 s on 4 vCPUs (AMD EPYC).", "Together these used 10 vCPU-minutes."]}}